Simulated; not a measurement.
{"formula": "Ag2InGaO4", "space_group": "P-3m1", "property": "dielectric response", "method": {"name": "r²SCAN perturbation theory, at 0 K", "program": "dft"}, "notes": ["In our tests on crystals that have gaps under 1.5 eV and no Pb or Bi, the electronic permittivity was up to 40% off.", "The indices and the reflectance, at normal incidence, hold well below the gap and above the vibrations, and the polarisability is by Clausius and Mossotti's relation. A single permittivity is a mean over directions, and the single index and the reflectance follow from the mean electronic permittivity. The principal indices are listed lowest first, and the birefringence is their spread.", "Tensors have x along a and y in the plane of a and b, and a Born tensor is that of the atom at its site's listed position, with a row for each direction of the field. An element's sites are numbered in the structure's order.", "The listed frequencies are harmonic, at Γ and transverse, with each degenerate set given once. Stability away from Γ wasn't calculated.", "The remaining notes are on the crystal's structure and ground state.", "r²SCAN puts Cu's and Ag's filled d levels too high, so such a compound's gap is typically 0.8 to 1.5 eV too narrow, and can close."], "caution": "Some of these results are doubtful; see the notes after them.", "structure": {"cell": {"a": 3.129, "c": 12.581}, "sites": [["Ag", "2d", "1/3", "2/3", 0.2575], ["In", "1a", 0, 0, 0], ["Ga", "1b", 0, 0, 0.5], ["O", "2d", "1/3", "2/3", 0.0915], ["O", "2d", "1/3", "2/3", 0.4242]], "relaxed_in": "r²SCAN", "starting_structure": "a calculated one from the Open Quantum Materials Database"}, "values": {"static_permittivity": 10.0, "electronic_permittivity": 5.35, "ionic_permittivity": 4.69, "refractive_index": 2.31, "principal_refractive_indices": [2.258, 2.34, 2.34], "birefringence": 0.082, "reflectance_below_the_gap": 0.157, "electronic_polarisability_Å3_per_formula_unit": 15.1, "static_permittivity_tensor": [[11.2, 0, 0], [0, 11.2, 0], [0, 0, 7.79]], "electronic_permittivity_tensor": [[5.48, 0, 0], [0, 5.48, 0], [0, 0, 5.1]], "born_charges_e": [{"site": "Ag", "mean": 1.09, "tensor": [[0.64, 0, 0], [0, 0.64, 0], [0, 0, 1.99]]}, {"site": "In", "mean": 3.18, "tensor": [[3.36, 0, 0], [0, 3.36, 0], [0, 0, 2.82]]}, {"site": "Ga", "mean": 3.3, "tensor": [[3.59, 0, 0], [0, 3.59, 0], [0, 0, 2.72]]}, {"site": "O1", "mean": -2.15, "tensor": [[-2.0, 0, 0], [0, -2.0, 0], [0, 0, -2.45]]}, {"site": "O2", "mean": -2.18, "tensor": [[-2.12, 0, 0], [0, -2.12, 0], [0, 0, -2.3]]}], "infrared_active_frequencies_cm-1": [28, 80, 181, 269, 299, 386, 535, 634], "permittivity_that_each_adds": [0.06, 0.04, 0.0, 0.01, 2.26, 1.42, 0.87, 0.01], "other_optical_frequencies_cm-1": [58, 181, 342, 362, 638, 670], "highest_polar_longitudinal_frequency_cm-1": 668}, "ground_state": {"method": "r²SCAN", "program": "dft", "energy_above_hull_meV_per_atom": 49, "magnetic_order": "none"}, "notes_on_the_results": {"notes": ["The k-mesh may be coarse for the vibrations. It wasn't refined further, since a small error in their forces would change the static permittivity by under 4%.", "Of the 4.69 that the ions add to the mean permittivity, 2.26 comes from the vibration at 299 cm⁻¹ (kinetic energy 73% O and 27% Ga), 1.42 from that at 386 cm⁻¹ (80% O and 20% In) and 0.87 from that at 535 cm⁻¹ (85% O). The polar vibrations' mean frequency, weighted by what each adds and taken over inverse squares, is 324 cm⁻¹. That leaves out those under 80 cm⁻¹, which together add only 0.06.", "The lowest optical vibration's kinetic energy is 41% In, 32% Ga and 25% O, and the highest one's 94% O.", "The structure's symmetry forbids piezoelectricity."], "on_the_method": {"known_error": "In our tests against measurements, in r²SCAN, electronic permittivities over 5, in transition metals' compounds, were typically 16% too high (12 crystals), and static ones under 20 in those compounds were 13% off (10, mostly measured at room temperature)."}}, "run_times": {"this_property": ["r²SCAN DFPT Γ-point phonons, permittivity and Born charges with their ground state (8 atoms, 225 k-points, further k-points of its own for the field's response): 2.6 min on 4 vCPUs (Intel Xeon Platinum 8488C)."]}}